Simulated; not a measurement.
{"series": "O K edges: added H atoms in amorphous In–Zn oxide (In:Zn = 2:1)", "what_changes": "the site", "about": "These values are gathered from the members' own records, and the series may have further members that aren't given here. A pair of members is compared in the methods that have both. The methods disagree on it if two put it in opposite orders, each by more than any stated margin, and it's otherwise too close to tell if one is within that margin. Signs are counted likewise. A percentage is null where the mean size is within the margin. Agreement between methods doesn't show that they're right.", "quantities": [{"quantity": "the edge of a hydroxyl's O at charge +1, in eV", "methods_and_checks": ["Plane-wave PAW DFT in VASP 6.6.1, with the potentials In_d, Ga_d_GW, Zn, O and H, at 450 eV, in a periodic amorphous cell of about 72 metal atoms, made self-consistent at the one k-point (¼, ¼, ¼). Each run begins with a rough one in PBEsol, which in a charged cell gives a BRMIX warning, as it starts from neutral atoms. Every run is a single point at a structure that r²SCAN relaxed in our DFT code, in a cell that a learned potential had quenched. A defect's structure is a minimum from a search about one site. It needn't be the lowest there, nor its charge the stable one. The cell has one defect for about 100 O, and a uniform background cancels any charge. Its O are matched to the perfect film's by the least movement, which also names any vacant site, and a distance from the defect is from the nearest of that site and its H. The O K edge is the absorption of X-rays by one O's 1s electron, in the dipole approximation, as the mean of three polarisations. The cell is made self-consistent, without spin, with a whole 1s electron or half of one taken from that O and from the cell, in the meta-GGA r²SCAN or LAK. With that density held, the empty levels are found at four special k-points. A line's energy is its level, plus the cost in total energy of the whole hole in the same functional, plus one constant for each method, which puts crystalline ZnO's highest peak at 537.6 eV, the median of seven published spectra, which span 1.1 eV. Lines are Gaussians, 1 eV wide at half height, and there are no vibrations or excitations of a second electron. Everything is for 528 to 548 eV. The edge is where the cross-section first reaches 0.25 Mb, the mean energy is weighted by it, and a peak is a maximum that stands out by 3% of the highest. An initial-state shift is the depth of r²SCAN's 1s level with no hole, less the mean in the perfect cell. For that, the levels of the half of the atoms that lie furthest from the defect are aligned with the perfect cell's. The O is the hydroxyl's, or at a vacancy the one within 4 Å whose level the vacancy changes most, up or down. It's compared with the O at the same site of the perfect film. A film's spectrum would be the mean over all its O. The initial-state shifts aren't corrected for the charged defect's periodic images or background. In, Ga and Zn count as bonded to O within 2.65, 2.35 and 2.5 Å, and to H within 2.45, 2.2 and 2.25, and H to O within 1.3. At three sites in r²SCAN with a whole hole, a 3×3×3 mesh in place of the four k-points changed the cross-section by 1% on average, and moved the edge and peaks by at most 0.1 eV, though a faint peak can come or go. No larger cell was tried, and no second code has repeated a spectrum. Six measured peaks of crystalline β-Ga₂O₃, In₂O₃ and Mg(OH)₂ were compared with our nearest ones. On the scale that we had fixed beforehand, from the highest peaks of ZnO and MgO, r²SCAN's with a whole hole were 1.0 eV off on average, or 30% of the peaks' spacing, which misses our bar of 15%. That matched different peaks of MgO, so after seeing the spectra we set the scale here on ZnO alone. On it the miss is 0.5 eV (15%) with a whole hole in either functional, which is no fresh test. Half a hole does as well on the oxides, but gives no separate first peak in the hydroxide. The heights weren't checked, and we found no measured spectrum of a film like these or of a defect."], "members": [{"member": "cell 1, site 102, O 156 (In2Zn)", "r²SCAN, whole hole": 533.53, "r²SCAN, half a hole": 533.56, "LAK, whole hole": 533.65}, {"member": "cell 1, site 108, O 116 (In2Zn)", "r²SCAN, whole hole": 533.8, "r²SCAN, half a hole": 533.83, "LAK, whole hole": 533.84}, {"member": "cell 1, site 127, O 143 (In2Zn)", "note": "Its form leaves a lasting rearrangement of the film.", "r²SCAN, whole hole": 533.65, "r²SCAN, half a hole": 533.63, "LAK, whole hole": 533.72}, {"member": "cell 1, site 95, O 164 (In2Zn)", "note": "Its form leaves a lasting rearrangement of the film.", "r²SCAN, whole hole": 533.48, "r²SCAN, half a hole": 533.51, "LAK, whole hole": 533.54}, {"member": "cell 2, site 128, O 127 (InZn2)", "r²SCAN, whole hole": 533.92, "r²SCAN, half a hole": 534.12, "LAK, whole hole": 534.02}, {"member": "cell 2, site 156, O 149 (InZn2)", "note": "Its form leaves a lasting rearrangement of the film.", "r²SCAN, whole hole": 533.55, "r²SCAN, half a hole": 533.58, "LAK, whole hole": 533.62}, {"member": "cell 2, site 166, O 105 (In3)", "note": "Its form lies over another that a wider search found at its site.", "r²SCAN, whole hole": 533.18, "r²SCAN, half a hole": 533.16, "LAK, whole hole": 533.28}, {"member": "cell 2, site 166, from a later search, O 112 (In2)", "note": "Its form leaves a lasting rearrangement of the film.", "r²SCAN, whole hole": 532.39, "r²SCAN, half a hole": 532.27, "LAK, whole hole": 532.43}, {"member": "cell 2, site 93, O 90 (In2)", "r²SCAN, whole hole": 533.05, "r²SCAN, half a hole": 532.99}, {"member": "cell 3, site 109, O 132 (In3)", "r²SCAN, whole hole": 533.32, "r²SCAN, half a hole": 533.38, "LAK, whole hole": 533.42}, {"member": "cell 3, site 115, O 82 (In2)", "note": "Its form leaves a lasting rearrangement of the film.", "r²SCAN, whole hole": 532.77, "r²SCAN, half a hole": 532.67, "LAK, whole hole": 532.87}, {"member": "cell 3, site 147, O 103 (In2Zn)", "note": "Its form leaves a lasting rearrangement of the film.", "r²SCAN, whole hole": 533.32, "r²SCAN, half a hole": 533.21, "LAK, whole hole": 533.35}, {"member": "cell 3, site 156, O 90 (InZn2)", "r²SCAN, whole hole": 532.83, "r²SCAN, half a hole": 533.54, "LAK, whole hole": 532.69}, {"member": "cell 4, site 144, O 166 (In2Zn)", "r²SCAN, whole hole": 532.84, "r²SCAN, half a hole": 532.76, "LAK, whole hole": 532.87}, {"member": "cell 4, site 160, O 94 (InZn)", "r²SCAN, whole hole": 533.28, "r²SCAN, half a hole": 533.42, "LAK, whole hole": 533.32}, {"member": "cell 4, site 82, O 74 (In3)", "r²SCAN, whole hole": 533.21, "r²SCAN, half a hole": 533.19, "LAK, whole hole": 533.34}, {"member": "cell 4, site 95, O 155 (In3)", "r²SCAN, whole hole": 533.25, "r²SCAN, half a hole": 533.37, "LAK, whole hole": 533.19}, {"member": "cell 5, site 141, O 145 (In3)", "note": "Its form relaxes to another structure in HSE06.", "r²SCAN, whole hole": 533.43, "r²SCAN, half a hole": 533.38, "LAK, whole hole": 533.51}, {"member": "cell 5, site 150, O 150 (In3)", "note": "Its form leaves a lasting rearrangement of the film. Its form lies over another that a wider search found at its site.", "r²SCAN, half a hole": 532.85, "LAK, whole hole": 533.11}, {"member": "cell 5, site 156, O 85 (InZn)", "note": "Its form relaxes to another structure in HSE06.", "r²SCAN, whole hole": 532.9, "r²SCAN, half a hole": 533.07, "LAK, whole hole": 532.9}, {"member": "cell 5, site 96, O 100 (In2)", "r²SCAN, whole hole": 532.57, "r²SCAN, half a hole": 532.52, "LAK, whole hole": 532.64}, {"member": "cell 6, site 112, O 124 (In2)", "note": "Its form leaves a lasting rearrangement of the film.", "r²SCAN, whole hole": 533.65, "r²SCAN, half a hole": 533.63, "LAK, whole hole": 533.76}, {"note": "Its form leaves a lasting rearrangement of the film."}, {"member": "cell 6, site 158, O 134 (In2Zn)", "r²SCAN, whole hole": 533.22, "r²SCAN, half a hole": 533.39, "LAK, whole hole": 533.16}, {"member": "cell 6, site 77, O 85 (In2Zn)", "r²SCAN, whole hole": 533.21, "LAK, whole hole": 533.26}, {"member": "cell 7, site 115, O 115 (InZn)", "note": "Its form leaves a lasting rearrangement of the film. Its form lies over another that a wider search found at its site.", "r²SCAN, whole hole": 532.49, "r²SCAN, half a hole": 532.65, "LAK, whole hole": 532.46}, {"member": "cell 7, site 121, O 113 (InZn2)", "r²SCAN, whole hole": 533.39, "r²SCAN, half a hole": 533.36, "LAK, whole hole": 533.41}, {"member": "cell 7, site 147, O 147 (In3)", "r²SCAN, whole hole": 533.33, "r²SCAN, half a hole": 533.23, "LAK, whole hole": 533.44}, {"member": "cell 7, site 78, O 99 (In3)", "r²SCAN, whole hole": 533.55, "r²SCAN, half a hole": 533.62, "LAK, whole hole": 533.65}, {"member": "cell 8, site 105, O 78 (In2Zn)", "r²SCAN, whole hole": 533.52, "r²SCAN, half a hole": 533.5, "LAK, whole hole": 533.56}, {"member": "cell 8, site 113, O 113 (In3)", "r²SCAN, whole hole": 533.58, "r²SCAN, half a hole": 533.64, "LAK, whole hole": 533.61}, {"member": "cell 8, site 97, O 97 (In3)", "note": "Its form lies over another that a wider search found at its site.", "r²SCAN, whole hole": 533.71, "r²SCAN, half a hole": 533.68, "LAK, whole hole": 533.81}]}, {"quantity": "the mean energy of a hydroxyl's O at charge +1, in eV", "methods_and_checks": ["Plane-wave PAW DFT in VASP 6.6.1, with the potentials In_d, Ga_d_GW, Zn, O and H, at 450 eV, in a periodic amorphous cell of about 72 metal atoms, made self-consistent at the one k-point (¼, ¼, ¼). Each run begins with a rough one in PBEsol, which in a charged cell gives a BRMIX warning, as it starts from neutral atoms. Every run is a single point at a structure that r²SCAN relaxed in our DFT code, in a cell that a learned potential had quenched. A defect's structure is a minimum from a search about one site. It needn't be the lowest there, nor its charge the stable one. The cell has one defect for about 100 O, and a uniform background cancels any charge. Its O are matched to the perfect film's by the least movement, which also names any vacant site, and a distance from the defect is from the nearest of that site and its H. The O K edge is the absorption of X-rays by one O's 1s electron, in the dipole approximation, as the mean of three polarisations. The cell is made self-consistent, without spin, with a whole 1s electron or half of one taken from that O and from the cell, in the meta-GGA r²SCAN or LAK. With that density held, the empty levels are found at four special k-points. A line's energy is its level, plus the cost in total energy of the whole hole in the same functional, plus one constant for each method, which puts crystalline ZnO's highest peak at 537.6 eV, the median of seven published spectra, which span 1.1 eV. Lines are Gaussians, 1 eV wide at half height, and there are no vibrations or excitations of a second electron. Everything is for 528 to 548 eV. The edge is where the cross-section first reaches 0.25 Mb, the mean energy is weighted by it, and a peak is a maximum that stands out by 3% of the highest. An initial-state shift is the depth of r²SCAN's 1s level with no hole, less the mean in the perfect cell. For that, the levels of the half of the atoms that lie furthest from the defect are aligned with the perfect cell's. The O is the hydroxyl's, or at a vacancy the one within 4 Å whose level the vacancy changes most, up or down. It's compared with the O at the same site of the perfect film. A film's spectrum would be the mean over all its O. The initial-state shifts aren't corrected for the charged defect's periodic images or background. In, Ga and Zn count as bonded to O within 2.65, 2.35 and 2.5 Å, and to H within 2.45, 2.2 and 2.25, and H to O within 1.3. At three sites in r²SCAN with a whole hole, a 3×3×3 mesh in place of the four k-points changed the cross-section by 1% on average, and moved the edge and peaks by at most 0.1 eV, though a faint peak can come or go. No larger cell was tried, and no second code has repeated a spectrum. Six measured peaks of crystalline β-Ga₂O₃, In₂O₃ and Mg(OH)₂ were compared with our nearest ones. On the scale that we had fixed beforehand, from the highest peaks of ZnO and MgO, r²SCAN's with a whole hole were 1.0 eV off on average, or 30% of the peaks' spacing, which misses our bar of 15%. That matched different peaks of MgO, so after seeing the spectra we set the scale here on ZnO alone. On it the miss is 0.5 eV (15%) with a whole hole in either functional, which is no fresh test. Half a hole does as well on the oxides, but gives no separate first peak in the hydroxide. The heights weren't checked, and we found no measured spectrum of a film like these or of a defect."], "members": [{"member": "cell 1, site 102, O 156 (In2Zn)", "r²SCAN, whole hole": 539.6, "r²SCAN, half a hole": 540.23, "LAK, whole hole": 539.64}, {"member": "cell 1, site 108, O 116 (In2Zn)", "r²SCAN, whole hole": 539.09, "r²SCAN, half a hole": 539.74, "LAK, whole hole": 539.08}, {"member": "cell 1, site 127, O 143 (In2Zn)", "note": "Its form leaves a lasting rearrangement of the film.", "r²SCAN, whole hole": 539.24, "r²SCAN, half a hole": 539.89, "LAK, whole hole": 539.21}, {"member": "cell 1, site 95, O 164 (In2Zn)", "note": "Its form leaves a lasting rearrangement of the film.", "r²SCAN, whole hole": 539.39, "r²SCAN, half a hole": 540.03, "LAK, whole hole": 539.37}, {"member": "cell 2, site 128, O 127 (InZn2)", "r²SCAN, whole hole": 539.13, "r²SCAN, half a hole": 539.82, "LAK, whole hole": 539.12}, {"member": "cell 2, site 156, O 149 (InZn2)", "note": "Its form leaves a lasting rearrangement of the film.", "r²SCAN, whole hole": 539.16, "r²SCAN, half a hole": 539.79, "LAK, whole hole": 539.16}, {"member": "cell 2, site 166, O 105 (In3)", "note": "Its form lies over another that a wider search found at its site.", "r²SCAN, whole hole": 538.8, "r²SCAN, half a hole": 539.37, "LAK, whole hole": 538.78}, {"member": "cell 2, site 166, from a later search, O 112 (In2)", "note": "Its form leaves a lasting rearrangement of the film.", "r²SCAN, whole hole": 539.6, "r²SCAN, half a hole": 540.14, "LAK, whole hole": 539.6}, {"member": "cell 2, site 93, O 90 (In2)", "r²SCAN, whole hole": 539.24, "r²SCAN, half a hole": 539.88, "LAK, whole hole": 539.26}, {"member": "cell 3, site 109, O 132 (In3)", "r²SCAN, whole hole": 539.13, "r²SCAN, half a hole": 539.69, "LAK, whole hole": 539.15}, {"member": "cell 3, site 115, O 82 (In2)", "note": "Its form leaves a lasting rearrangement of the film.", "r²SCAN, whole hole": 539.38, "r²SCAN, half a hole": 539.97, "LAK, whole hole": 539.38}, {"member": "cell 3, site 147, O 103 (In2Zn)", "note": "Its form leaves a lasting rearrangement of the film.", "r²SCAN, whole hole": 539.7, "r²SCAN, half a hole": 540.28, "LAK, whole hole": 539.67}, {"member": "cell 3, site 156, O 90 (InZn2)", "r²SCAN, whole hole": 539.1, "r²SCAN, half a hole": 539.79, "LAK, whole hole": 539.03}, {"member": "cell 4, site 144, O 166 (In2Zn)", "r²SCAN, whole hole": 539.45, "r²SCAN, half a hole": 539.92, "LAK, whole hole": 539.43}, {"member": "cell 4, site 160, O 94 (InZn)", "r²SCAN, whole hole": 539.11, "r²SCAN, half a hole": 539.75, "LAK, whole hole": 539.09}, {"member": "cell 4, site 82, O 74 (In3)", "r²SCAN, whole hole": 539.61, "r²SCAN, half a hole": 540.19, "LAK, whole hole": 539.64}, {"member": "cell 4, site 95, O 155 (In3)", "r²SCAN, whole hole": 539.1, "r²SCAN, half a hole": 539.76, "LAK, whole hole": 539.03}, {"member": "cell 5, site 141, O 145 (In3)", "note": "Its form relaxes to another structure in HSE06.", "r²SCAN, whole hole": 539.64, "r²SCAN, half a hole": 540.24, "LAK, whole hole": 539.69}, {"member": "cell 5, site 150, O 150 (In3)", "note": "Its form leaves a lasting rearrangement of the film. Its form lies over another that a wider search found at its site.", "r²SCAN, whole hole": 539.19, "r²SCAN, half a hole": 539.76, "LAK, whole hole": 539.19}, {"member": "cell 5, site 156, O 85 (InZn)", "note": "Its form relaxes to another structure in HSE06.", "r²SCAN, whole hole": 539.3, "r²SCAN, half a hole": 539.91, "LAK, whole hole": 539.29}, {"member": "cell 5, site 96, O 100 (In2)", "r²SCAN, whole hole": 539.2, "r²SCAN, half a hole": 539.73, "LAK, whole hole": 539.22}, {"member": "cell 6, site 112, O 124 (In2)", "note": "Its form leaves a lasting rearrangement of the film.", "r²SCAN, whole hole": 539.2, "r²SCAN, half a hole": 539.87, "LAK, whole hole": 539.21}, {"note": "Its form leaves a lasting rearrangement of the film."}, {"member": "cell 6, site 158, O 134 (In2Zn)", "r²SCAN, whole hole": 538.91, "r²SCAN, half a hole": 539.55, "LAK, whole hole": 538.83}, {"member": "cell 6, site 77, O 85 (In2Zn)", "r²SCAN, whole hole": 539.28, "r²SCAN, half a hole": 539.84, "LAK, whole hole": 539.26}, {"member": "cell 7, site 115, O 115 (InZn)", "note": "Its form leaves a lasting rearrangement of the film. Its form lies over another that a wider search found at its site.", "r²SCAN, whole hole": 538.96, "r²SCAN, half a hole": 539.6, "LAK, whole hole": 538.93}, {"member": "cell 7, site 121, O 113 (InZn2)", "r²SCAN, whole hole": 539.38, "r²SCAN, half a hole": 539.93, "LAK, whole hole": 539.37}, {"member": "cell 7, site 147, O 147 (In3)", "r²SCAN, whole hole": 539.42, "LAK, whole hole": 539.47}, {"member": "cell 7, site 78, O 99 (In3)", "r²SCAN, whole hole": 538.95, "r²SCAN, half a hole": 539.55, "LAK, whole hole": 538.96}, {"member": "cell 8, site 105, O 78 (In2Zn)", "r²SCAN, whole hole": 539.32, "r²SCAN, half a hole": 540.0, "LAK, whole hole": 539.32}, {"member": "cell 8, site 113, O 113 (In3)", "r²SCAN, whole hole": 539.17, "r²SCAN, half a hole": 539.83, "LAK, whole hole": 539.16}, {"member": "cell 8, site 97, O 97 (In3)", "note": "Its form lies over another that a wider search found at its site.", "r²SCAN, whole hole": 539.27, "r²SCAN, half a hole": 539.95, "LAK, whole hole": 539.3}]}, {"quantity": "the change from the perfect film in the edge of a hydroxyl's O at charge +1, in eV", "methods_and_checks": ["Plane-wave PAW DFT in VASP 6.6.1, with the potentials In_d, Ga_d_GW, Zn, O and H, at 450 eV, in a periodic amorphous cell of about 72 metal atoms, made self-consistent at the one k-point (¼, ¼, ¼). Each run begins with a rough one in PBEsol, which in a charged cell gives a BRMIX warning, as it starts from neutral atoms. Every run is a single point at a structure that r²SCAN relaxed in our DFT code, in a cell that a learned potential had quenched. A defect's structure is a minimum from a search about one site. It needn't be the lowest there, nor its charge the stable one. The cell has one defect for about 100 O, and a uniform background cancels any charge. Its O are matched to the perfect film's by the least movement, which also names any vacant site, and a distance from the defect is from the nearest of that site and its H. The O K edge is the absorption of X-rays by one O's 1s electron, in the dipole approximation, as the mean of three polarisations. The cell is made self-consistent, without spin, with a whole 1s electron or half of one taken from that O and from the cell, in the meta-GGA r²SCAN or LAK. With that density held, the empty levels are found at four special k-points. A line's energy is its level, plus the cost in total energy of the whole hole in the same functional, plus one constant for each method, which puts crystalline ZnO's highest peak at 537.6 eV, the median of seven published spectra, which span 1.1 eV. Lines are Gaussians, 1 eV wide at half height, and there are no vibrations or excitations of a second electron. Everything is for 528 to 548 eV. The edge is where the cross-section first reaches 0.25 Mb, the mean energy is weighted by it, and a peak is a maximum that stands out by 3% of the highest. An initial-state shift is the depth of r²SCAN's 1s level with no hole, less the mean in the perfect cell. For that, the levels of the half of the atoms that lie furthest from the defect are aligned with the perfect cell's. The O is the hydroxyl's, or at a vacancy the one within 4 Å whose level the vacancy changes most, up or down. It's compared with the O at the same site of the perfect film. A film's spectrum would be the mean over all its O. The initial-state shifts aren't corrected for the charged defect's periodic images or background. In, Ga and Zn count as bonded to O within 2.65, 2.35 and 2.5 Å, and to H within 2.45, 2.2 and 2.25, and H to O within 1.3. At three sites in r²SCAN with a whole hole, a 3×3×3 mesh in place of the four k-points changed the cross-section by 1% on average, and moved the edge and peaks by at most 0.1 eV, though a faint peak can come or go. No larger cell was tried, and no second code has repeated a spectrum. Six measured peaks of crystalline β-Ga₂O₃, In₂O₃ and Mg(OH)₂ were compared with our nearest ones. On the scale that we had fixed beforehand, from the highest peaks of ZnO and MgO, r²SCAN's with a whole hole were 1.0 eV off on average, or 30% of the peaks' spacing, which misses our bar of 15%. That matched different peaks of MgO, so after seeing the spectra we set the scale here on ZnO alone. On it the miss is 0.5 eV (15%) with a whole hole in either functional, which is no fresh test. Half a hole does as well on the oxides, but gives no separate first peak in the hydroxide. The heights weren't checked, and we found no measured spectrum of a film like these or of a defect."], "members": [{"member": "cell 1, site 102, O 156 (In2Zn)", "r²SCAN, whole hole": 1.82, "r²SCAN, half a hole": 1.97, "LAK, whole hole": 1.94}, {"member": "cell 1, site 108, O 116 (In2Zn)", "r²SCAN, whole hole": 2.32, "r²SCAN, half a hole": 2.53, "LAK, whole hole": 2.4}, {"member": "cell 1, site 127, O 143 (In2Zn)", "note": "Its form leaves a lasting rearrangement of the film.", "r²SCAN, whole hole": 1.96, "r²SCAN, half a hole": 2.04, "LAK, whole hole": 2.1}, {"member": "cell 1, site 95, O 164 (In2Zn)", "note": "Its form leaves a lasting rearrangement of the film.", "r²SCAN, whole hole": 1.74, "r²SCAN, half a hole": 1.95, "LAK, whole hole": 1.81}, {"member": "cell 2, site 128, O 127 (InZn2)", "r²SCAN, whole hole": 2.33, "r²SCAN, half a hole": 2.59, "LAK, whole hole": 2.45}, {"member": "cell 2, site 156, O 149 (InZn2)", "note": "Its form leaves a lasting rearrangement of the film.", "r²SCAN, whole hole": 1.63, "r²SCAN, half a hole": 1.75, "LAK, whole hole": 1.72}, {"member": "cell 2, site 166, O 105 (In3)", "note": "Its form lies over another that a wider search found at its site.", "r²SCAN, whole hole": 1.94, "r²SCAN, half a hole": 2.11, "LAK, whole hole": 2.06}, {"member": "cell 2, site 166, from a later search, O 112 (In2)", "note": "Its form leaves a lasting rearrangement of the film.", "r²SCAN, whole hole": 1.16, "r²SCAN, half a hole": 1.21, "LAK, whole hole": 1.27}, {"member": "cell 2, site 93, O 90 (In2)", "r²SCAN, whole hole": 1.6, "r²SCAN, half a hole": 1.7, "LAK, whole hole": 1.75}, {"member": "cell 3, site 109, O 132 (In3)", "r²SCAN, whole hole": 2.2, "r²SCAN, half a hole": 2.41, "LAK, whole hole": 2.27}, {"member": "cell 3, site 115, O 82 (In2)", "note": "Its form leaves a lasting rearrangement of the film.", "r²SCAN, whole hole": 1.7, "r²SCAN, half a hole": 1.83, "LAK, whole hole": 1.85}, {"member": "cell 3, site 147, O 103 (In2Zn)", "note": "Its form leaves a lasting rearrangement of the film.", "r²SCAN, whole hole": 1.89, "r²SCAN, half a hole": 2.04, "LAK, whole hole": 1.97}, {"member": "cell 3, site 156, O 90 (InZn2)", "r²SCAN, whole hole": 1.01, "r²SCAN, half a hole": 1.97, "LAK, whole hole": 0.86}, {"member": "cell 4, site 144, O 166 (In2Zn)", "r²SCAN, whole hole": 1.86, "r²SCAN, half a hole": 1.98, "LAK, whole hole": 1.97}, {"member": "cell 4, site 160, O 94 (InZn)", "r²SCAN, whole hole": 1.73, "r²SCAN, half a hole": 2.01, "LAK, whole hole": 1.81}, {"member": "cell 4, site 82, O 74 (In3)", "r²SCAN, whole hole": 1.6, "r²SCAN, half a hole": 1.75, "LAK, whole hole": 1.73}, {"member": "cell 4, site 95, O 155 (In3)", "r²SCAN, whole hole": 2.15, "r²SCAN, half a hole": 2.38, "LAK, whole hole": 2.11}, {"member": "cell 5, site 141, O 145 (In3)", "note": "Its form relaxes to another structure in HSE06.", "r²SCAN, whole hole": 1.72, "r²SCAN, half a hole": 1.85, "LAK, whole hole": 1.85}, {"member": "cell 5, site 150, O 150 (In3)", "note": "Its form leaves a lasting rearrangement of the film. Its form lies over another that a wider search found at its site.", "r²SCAN, whole hole": 2.0, "r²SCAN, half a hole": 2.04, "LAK, whole hole": 2.12}, {"member": "cell 5, site 156, O 85 (InZn)", "note": "Its form relaxes to another structure in HSE06.", "r²SCAN, whole hole": 1.68, "r²SCAN, half a hole": 2.08, "LAK, whole hole": 1.78}, {"member": "cell 5, site 96, O 100 (In2)", "r²SCAN, whole hole": 1.93, "r²SCAN, half a hole": 2.07, "LAK, whole hole": 2.09}, {"member": "cell 6, site 112, O 124 (In2)", "note": "Its form leaves a lasting rearrangement of the film.", "r²SCAN, whole hole": 2.05, "r²SCAN, half a hole": 2.19, "LAK, whole hole": 2.17}, {"note": "Its form leaves a lasting rearrangement of the film."}, {"member": "cell 6, site 158, O 134 (In2Zn)", "r²SCAN, whole hole": 1.9, "r²SCAN, half a hole": 2.3, "LAK, whole hole": 1.86}, {"member": "cell 6, site 77, O 85 (In2Zn)", "r²SCAN, whole hole": 2.22, "r²SCAN, half a hole": 2.33, "LAK, whole hole": 2.34}, {"member": "cell 7, site 115, O 115 (InZn)", "note": "Its form leaves a lasting rearrangement of the film. Its form lies over another that a wider search found at its site.", "r²SCAN, whole hole": 1.35, "r²SCAN, half a hole": 1.73, "LAK, whole hole": 1.35}, {"member": "cell 7, site 121, O 113 (InZn2)", "r²SCAN, whole hole": 2.09, "r²SCAN, half a hole": 2.2, "LAK, whole hole": 2.18}, {"member": "cell 7, site 147, O 147 (In3)", "r²SCAN, whole hole": 1.96, "r²SCAN, half a hole": 2.06, "LAK, whole hole": 2.11}, {"member": "cell 7, site 78, O 99 (In3)", "r²SCAN, whole hole": 2.16, "r²SCAN, half a hole": 2.29, "LAK, whole hole": 2.29}, {"member": "cell 8, site 105, O 78 (In2Zn)", "r²SCAN, whole hole": 1.98, "r²SCAN, half a hole": 2.11, "LAK, whole hole": 2.09}, {"member": "cell 8, site 113, O 113 (In3)", "r²SCAN, whole hole": 1.78, "r²SCAN, half a hole": 1.97, "LAK, whole hole": 1.85}, {"member": "cell 8, site 97, O 97 (In3)", "note": "Its form lies over another that a wider search found at its site.", "r²SCAN, whole hole": 2.15, "r²SCAN, half a hole": 2.26, "LAK, whole hole": 2.27}]}, {"quantity": "the change from the perfect film in the mean energy of a hydroxyl's O at charge +1, in eV", "methods_and_checks": ["Plane-wave PAW DFT in VASP 6.6.1, with the potentials In_d, Ga_d_GW, Zn, O and H, at 450 eV, in a periodic amorphous cell of about 72 metal atoms, made self-consistent at the one k-point (¼, ¼, ¼). Each run begins with a rough one in PBEsol, which in a charged cell gives a BRMIX warning, as it starts from neutral atoms. Every run is a single point at a structure that r²SCAN relaxed in our DFT code, in a cell that a learned potential had quenched. A defect's structure is a minimum from a search about one site. It needn't be the lowest there, nor its charge the stable one. The cell has one defect for about 100 O, and a uniform background cancels any charge. Its O are matched to the perfect film's by the least movement, which also names any vacant site, and a distance from the defect is from the nearest of that site and its H. The O K edge is the absorption of X-rays by one O's 1s electron, in the dipole approximation, as the mean of three polarisations. The cell is made self-consistent, without spin, with a whole 1s electron or half of one taken from that O and from the cell, in the meta-GGA r²SCAN or LAK. With that density held, the empty levels are found at four special k-points. A line's energy is its level, plus the cost in total energy of the whole hole in the same functional, plus one constant for each method, which puts crystalline ZnO's highest peak at 537.6 eV, the median of seven published spectra, which span 1.1 eV. Lines are Gaussians, 1 eV wide at half height, and there are no vibrations or excitations of a second electron. Everything is for 528 to 548 eV. The edge is where the cross-section first reaches 0.25 Mb, the mean energy is weighted by it, and a peak is a maximum that stands out by 3% of the highest. An initial-state shift is the depth of r²SCAN's 1s level with no hole, less the mean in the perfect cell. For that, the levels of the half of the atoms that lie furthest from the defect are aligned with the perfect cell's. The O is the hydroxyl's, or at a vacancy the one within 4 Å whose level the vacancy changes most, up or down. It's compared with the O at the same site of the perfect film. A film's spectrum would be the mean over all its O. The initial-state shifts aren't corrected for the charged defect's periodic images or background. In, Ga and Zn count as bonded to O within 2.65, 2.35 and 2.5 Å, and to H within 2.45, 2.2 and 2.25, and H to O within 1.3. At three sites in r²SCAN with a whole hole, a 3×3×3 mesh in place of the four k-points changed the cross-section by 1% on average, and moved the edge and peaks by at most 0.1 eV, though a faint peak can come or go. No larger cell was tried, and no second code has repeated a spectrum. Six measured peaks of crystalline β-Ga₂O₃, In₂O₃ and Mg(OH)₂ were compared with our nearest ones. On the scale that we had fixed beforehand, from the highest peaks of ZnO and MgO, r²SCAN's with a whole hole were 1.0 eV off on average, or 30% of the peaks' spacing, which misses our bar of 15%. That matched different peaks of MgO, so after seeing the spectra we set the scale here on ZnO alone. On it the miss is 0.5 eV (15%) with a whole hole in either functional, which is no fresh test. Half a hole does as well on the oxides, but gives no separate first peak in the hydroxide. The heights weren't checked, and we found no measured spectrum of a film like these or of a defect."], "members": [{"member": "cell 1, site 102, O 156 (In2Zn)", "r²SCAN, whole hole": 1.6, "r²SCAN, half a hole": 2.11, "LAK, whole hole": 1.65}, {"member": "cell 1, site 108, O 116 (In2Zn)", "r²SCAN, whole hole": 0.97, "r²SCAN, half a hole": 1.43, "LAK, whole hole": 0.99}, {"member": "cell 1, site 127, O 143 (In2Zn)", "note": "Its form leaves a lasting rearrangement of the film.", "r²SCAN, whole hole": 0.89, "r²SCAN, half a hole": 1.33, "LAK, whole hole": 0.9}, {"member": "cell 1, site 95, O 164 (In2Zn)", "note": "Its form leaves a lasting rearrangement of the film.", "r²SCAN, half a hole": 1.6}, {"member": "cell 2, site 128, O 127 (InZn2)", "r²SCAN, whole hole": 0.92, "r²SCAN, half a hole": 1.48, "LAK, whole hole": 0.96}, {"member": "cell 2, site 156, O 149 (InZn2)", "note": "Its form leaves a lasting rearrangement of the film.", "r²SCAN, whole hole": 0.72, "r²SCAN, half a hole": 1.19, "LAK, whole hole": 0.76}, {"member": "cell 2, site 166, O 105 (In3)", "note": "Its form lies over another that a wider search found at its site.", "r²SCAN, whole hole": 0.86, "r²SCAN, half a hole": 1.38, "LAK, whole hole": 0.86}, {"member": "cell 2, site 166, from a later search, O 112 (In2)", "note": "Its form leaves a lasting rearrangement of the film.", "r²SCAN, whole hole": 0.91, "r²SCAN, half a hole": 1.29, "LAK, whole hole": 0.92}, {"member": "cell 2, site 93, O 90 (In2)", "r²SCAN, whole hole": 0.95, "r²SCAN, half a hole": 1.48, "LAK, whole hole": 0.98}, {"member": "cell 3, site 109, O 132 (In3)", "r²SCAN, whole hole": 1.22, "r²SCAN, half a hole": 1.71, "LAK, whole hole": 1.22}, {"member": "cell 3, site 115, O 82 (In2)", "note": "Its form leaves a lasting rearrangement of the film.", "r²SCAN, whole hole": 1.18, "r²SCAN, half a hole": 1.64, "LAK, whole hole": 1.21}, {"member": "cell 3, site 147, O 103 (In2Zn)", "note": "Its form leaves a lasting rearrangement of the film.", "r²SCAN, whole hole": 1.29, "r²SCAN, half a hole": 1.73, "LAK, whole hole": 1.28}, {"member": "cell 3, site 156, O 90 (InZn2)", "r²SCAN, whole hole": 0.81, "r²SCAN, half a hole": 1.33, "LAK, whole hole": 0.77}, {"member": "cell 4, site 144, O 166 (In2Zn)", "r²SCAN, whole hole": 1.24, "r²SCAN, half a hole": 1.7, "LAK, whole hole": 1.26}, {"member": "cell 4, site 160, O 94 (InZn)", "r²SCAN, whole hole": 1.3, "r²SCAN, half a hole": 1.84, "LAK, whole hole": 1.33}, {"member": "cell 4, site 82, O 74 (In3)", "r²SCAN, half a hole": 1.83, "LAK, whole hole": 1.4}, {"member": "cell 4, site 95, O 155 (In3)", "r²SCAN, whole hole": 0.88, "r²SCAN, half a hole": 1.45, "LAK, whole hole": 0.87}, {"member": "cell 5, site 141, O 145 (In3)", "note": "Its form relaxes to another structure in HSE06.", "r²SCAN, whole hole": 1.0, "r²SCAN, half a hole": 1.39, "LAK, whole hole": 1.04}, {"member": "cell 5, site 150, O 150 (In3)", "note": "Its form leaves a lasting rearrangement of the film. Its form lies over another that a wider search found at its site.", "r²SCAN, whole hole": 0.69, "r²SCAN, half a hole": 1.27, "LAK, whole hole": 0.69}, {"member": "cell 5, site 156, O 85 (InZn)", "note": "Its form relaxes to another structure in HSE06.", "r²SCAN, whole hole": 1.38, "r²SCAN, half a hole": 1.93, "LAK, whole hole": 1.43}, {"member": "cell 5, site 96, O 100 (In2)", "r²SCAN, whole hole": 1.06, "LAK, whole hole": 1.08}, {"member": "cell 6, site 112, O 124 (In2)", "note": "Its form leaves a lasting rearrangement of the film.", "r²SCAN, whole hole": 0.91, "r²SCAN, half a hole": 1.46, "LAK, whole hole": 0.94}, {"note": "Its form leaves a lasting rearrangement of the film."}, {"member": "cell 6, site 158, O 134 (In2Zn)", "r²SCAN, whole hole": 0.88, "LAK, whole hole": 0.87}, {"member": "cell 6, site 77, O 85 (In2Zn)", "r²SCAN, whole hole": 0.86, "r²SCAN, half a hole": 1.41, "LAK, whole hole": 0.89}, {"member": "cell 7, site 115, O 115 (InZn)", "note": "Its form leaves a lasting rearrangement of the film. Its form lies over another that a wider search found at its site.", "r²SCAN, whole hole": 0.98, "r²SCAN, half a hole": 1.59, "LAK, whole hole": 0.97}, {"member": "cell 7, site 121, O 113 (InZn2)", "r²SCAN, whole hole": 0.92, "r²SCAN, half a hole": 1.36, "LAK, whole hole": 0.95}, {"member": "cell 7, site 147, O 147 (In3)", "r²SCAN, whole hole": 1.13, "r²SCAN, half a hole": 1.55, "LAK, whole hole": 1.19}, {"member": "cell 7, site 78, O 99 (In3)", "r²SCAN, whole hole": 0.83, "r²SCAN, half a hole": 1.33, "LAK, whole hole": 0.87}, {"member": "cell 8, site 105, O 78 (In2Zn)", "r²SCAN, whole hole": 0.85, "r²SCAN, half a hole": 1.29, "LAK, whole hole": 0.87}, {"member": "cell 8, site 113, O 113 (In3)", "r²SCAN, whole hole": 0.74, "LAK, whole hole": 0.74}, {"member": "cell 8, site 97, O 97 (In3)", "note": "Its form lies over another that a wider search found at its site.", "r²SCAN, whole hole": 1.0, "r²SCAN, half a hole": 1.48, "LAK, whole hole": 1.06}]}]}